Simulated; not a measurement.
{"formula": "ScNi2Ge2Si", "space_group": "I4/mmm", "property": "electric field gradients and quadrupole couplings", "method": {"name": "r²SCAN", "program": "our DFT code", "known_error": "In our tests on 74 crystals, 83 quadrupole couplings of various elements lay typically 10% from the measured ones, and within 25% four times in five, though small ones can be far off."}, "notes": ["The gradients are for atoms at rest. Vzz is the tensor's principal value of largest size. A coupling is the size of eQVzz/h, for the isotope's tabulated quadrupole moment Q (Stone, IAEA, INDC(NDS)-0833, 2021). A site's number counts its element's sites in the structure's order."], "caution": "Some of these results are doubtful; see the notes after them.", "values": {"sites": {"Sc": {"Vzz_1e21_V_per_m2": 0.64, "asymmetry": 0.0, "Vzz_axis": "along c", "isotope": "45Sc", "quadrupole_coupling_size_MHz": 3.38, "highest_NQR_line_MHz": 0.724}, "Ni1": {"Vzz_1e21_V_per_m2": -0.84, "asymmetry": 0.0, "isotope": "61Ni", "quadrupole_coupling_size_MHz": 3.27, "highest_NQR_line_MHz": 1.64}, "Ni2": {"Vzz_1e21_V_per_m2": -2.91, "asymmetry": 0.0, "isotope": "61Ni", "quadrupole_coupling_size_MHz": 11.4, "highest_NQR_line_MHz": 5.69}, "Ge": {"Vzz_1e21_V_per_m2": 10.7, "asymmetry": 0.09, "isotope": "73Ge", "quadrupole_coupling_size_MHz": 50.8, "highest_NQR_line_MHz": 8.47}, "Si": {"Vzz_1e21_V_per_m2": -0.78, "asymmetry": 0.0}}}, "structure": {"cell": {"a": 3.916, "c": 23.475}, "sites": [["Sc", "4e", 0, 0, 0.1561], ["Ni", "4d", 0, 0.5, 0.25], ["Ni", "4e", 0, 0, 0.3961], ["Ge", "8g", 0, 0.5, 0.0532], ["Si", "4e", 0, 0, 0.3016]], "relaxed_in": "r²SCAN", "starting_structure": "a calculated one, made by putting other elements into a structure from the Materials Project or the Crystallography Open Database and relaxing it with the learned potential PET-OMat"}, "ground_state": {"method": "r²SCAN", "program": "our DFT code", "energy_above_hull_meV_per_atom": 45, "magnetic_order": "none"}, "notes_on_the_results": {"notes": ["The gradient at Ni1 and Ni2 is less sure than the known error says. In our repeats of gradients over 0.3 × 10²¹ V/m² that passed our other checks, our DFT code's and VASP's sizes differed by over a quarter at 17 of 48 sites of Ni and 12 of 44 of Ir, against 4% of all others.", "At Ni1, Ni2, Ge and Si, a coarser mesh of k-points may change the gradient by up to a quarter, or by 0.04 × 10²¹ V/m² where it is small."]}, "run_times": {"this_property": ["Our DFT code, r²SCAN single point with electric field gradients (12 atoms, 1,024 k-points): 13 s on 16 vCPUs (AMD EPYC).", "Our DFT code, r²SCAN single point with electric field gradients (12 atoms, 675 k-points): 40 s on 4 vCPUs (AMD EPYC).", "Together these used 6.1 vCPU-minutes."]}}